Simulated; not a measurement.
{"formula": "LiTlTiF6", "space_group": "P312", "property": "band gap", "method": {"name": "HSE06, without phonons or spin–orbit coupling, but for the values that name the coupling", "program": "dft", "known_error": "We have no test on such crystals, and in our tests on other compounds of early transition metals HSE06 was usually wider than the measured gap, mostly an edge of absorption, by 0.4 to 1.0 eV."}, "notes": ["The change that spin–orbit coupling makes to the gap is from HSE06 made self-consistent with it.", "In our tests on five halides of Tl or Pb, HSE06's gap with the coupling was 0.4 to 1.0 eV narrower than the measured one."], "structure": {"cell": {"a": 5.214, "c": 6.027}, "sites": [["Li", "1a", 0, 0, 0], ["Tl", "1d", "1/3", "2/3", 0.5], ["Ti", "1e", "2/3", "1/3", 0], ["F", "6l", 0.3539, 0.0601, 0.8218]], "relaxed_in": "r²SCAN", "starting_structure": "a calculated one from the Alexandria database"}, "values": {"band_gap_eV": 4.9, "gap_type": "indirect", "valence_top_at": "A", "conduction_bottom_at": "M", "least_direct_gap_eV": 4.95, "least_direct_gap_at": "A", "band_gap_with_spin_orbit_eV": 4.89, "least_direct_gap_with_spin_orbit_eV": 4.94}, "ground_state": {"method": "r²SCAN", "program": "dft", "energy_above_hull_meV_per_atom": 16, "band_gap_eV": 3.84, "band_gap_with_spin_orbit_eV": 3.82, "magnetic_order": "none"}, "run_times": {"this_property": ["HSE06 single point with band energies, 2 runs (9 atoms, 48 k-points): 9 s (bands at 5 k-points) and 14 s (bands at 2 k-points) on 16 vCPUs (AMD EPYC).", "HSE06+SOC single point with band energies (9 atoms, 48 k-points, bands at 2 k-points): 60 s on 16 vCPUs (AMD EPYC).", "Together these used 22 vCPU-minutes."]}}